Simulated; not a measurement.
{"material": "amorphous Zn₅₄Sn₄₆ oxide", "nominal_atomic_percent": {"O": 59.35, "Sn": 18.7, "Zn": 21.95}, "how_its_cells_were_made": "The learned potential PET-MAD-S 1.6 cooled 6 melts of about 100 atoms (starting temperature 3200 to 3800 K) at 70 to 84 K/ps, with its pressure corrected to DFT's, to 45% of their starting temperature, and then to 300 K in a few ps. VASP, in r²SCAN+rVV10 without spin, then relaxed each glass's atoms and volume at 0 K. Springs kept the hot anions from pairing. So fast a quench leaves more disorder than a real glass has, and the composition may really crystallise or unmix.", "cell": "Number 6 of 6. One cell's values scatter about the glass's.", "atoms_in_the_cell": {"O": 60, "Sn": 19, "Zn": 22}, "structure": {"method": "A learned potential's quench, last relaxed in r²SCAN+rVV10 by our DFT code.", "cubic_cell_side_angstrom": 10.705, "positions_angstrom": {"O": [[4.48, 10.03, 10.47], [1.77, 3.12, 10.09], [9.83, 6.41, 3.8], [6.48, 0.51, 5.02], [9.65, 0.02, 7.15], [4.46, 8.44, 8.09], [6.63, 9.58, 7.04], [1.36, 1.05, 7.37], [6.55, 4.05, 1.14], [1.63, 9.11, 7.6], [9.86, 0.64, 9.96], [3.29, 3.42, 4.6], [7.87, 3.56, 9.52], [3.9, 6.35, 9.57], [1.67, 5.43, 0.63], [4.02, 6.47, 3.41], [10.28, 8.62, 9.55], [8.41, 2.01, 5.93], [6.38, 6.95, 7.07], [1.59, 6.19, 8.31], [3.0, 3.3, 7.51], [4.02, 0.61, 7.71], [4.04, 5.71, 6.25], [7.56, 6.12, 2.15], [4.16, 4.18, 1.66], [1.85, 6.95, 5.05], [3.4, 1.59, 1.47], [10.12, 3.01, 7.95], [3.32, 0.9, 4.88], [5.57, 1.96, 3.13], [4.57, 2.45, 9.88], [1.88, 0.36, 9.83], [5.12, 7.23, 1.11], [7.93, 8.99, 1.24], [1.37, 9.52, 4.62], [9.78, 5.45, 9.39], [0.96, 10.2, 1.62], [6.43, 0.74, 0.72], [7.49, 6.48, 10.03], [5.83, 3.01, 6.22], [1.68, 7.5, 2.26], [6.19, 4.8, 4.22], [4.18, 9.11, 4.99], [7.28, 7.68, 4.5], [1.01, 2.3, 2.1], [3.68, 9.63, 2.45], [9.46, 0.95, 2.38], [2.32, 8.45, 10.59], [9.34, 9.25, 3.96], [9.81, 7.67, 6.74], [8.33, 3.4, 3.54], [9.85, 7.26, 1.24], [1.52, 4.63, 3.18], [0.3, 1.72, 4.58], [9.85, 4.37, 1.42], [6.55, 8.78, 9.71], [6.87, 1.15, 8.56], [8.03, 5.08, 6.25], [5.63, 4.83, 8.31], [6.27, 9.77, 2.88]], "Sn": [[5.52, 10.28, 8.61], [10.36, 1.8, 6.43], [2.3, 3.57, 1.3], [5.87, 9.17, 0.98], [2.82, 1.87, 8.84], [6.94, 2.49, 4.6], [0.33, 5.9, 2.19], [8.55, 7.76, 2.82], [2.87, 5.3, 4.62], [5.8, 6.85, 9.05], [2.66, 7.83, 8.72], [2.79, 10.43, 0.8], [5.95, 5.06, 6.28], [0.28, 10.31, 8.6], [4.83, 0.09, 3.84], [5.3, 2.39, 1.11], [8.27, 4.91, 0.31], [5.6, 5.56, 2.37], [2.77, 8.26, 3.77]], "Zn": [[7.88, 0.32, 1.8], [0.49, 8.53, 0.71], [8.84, 4.46, 7.9], [7.53, 9.63, 4.67], [8.33, 5.18, 4.2], [0.04, 1.09, 0.85], [3.99, 2.36, 6.11], [6.07, 2.97, 8.76], [0.15, 8.05, 5.26], [3.46, 5.02, 8.09], [8.12, 7.2, 6.22], [0.05, 10.56, 3.5], [10.44, 6.97, 8.34], [5.35, 8.34, 6.21], [2.46, 10.37, 6.23], [9.98, 2.77, 2.93], [8.5, 8.21, 10.22], [0.82, 4.7, 9.56], [3.14, 6.83, 0.85], [7.7, 0.46, 6.88], [2.07, 2.12, 3.89], [8.7, 1.88, 9.22]]}}, "density": {"method": "The volume that VASP's r²SCAN+rVV10 gave after the learned potential's quench.", "known_error": "It was 4% from the measured density (root mean square) in 45 oxide glasses and dense films.", "g_per_cm3": 6.3}, "thermal_conductivity": {"method": "Calculated by the harmonic theory of Allen and Feldman, in r²SCAN+rVV10 without spin, by our plane-wave PAW DFT code. That relaxed the cell's atoms again at its volume, to 0.003 eV/Å, and found its force constants by perturbation theory, at 500 eV and Γ. They were interpolated to 4×4×4 wavevectors, with the long-ranged forces of the Born charges. A mode's diffusivity sums its couplings to the others by the heat flux, and we gave that sum's delta function a Gaussian's standard deviation of 1 meV, which is four spacings of the lower half of the modes. The modes have Bose–Einstein statistics, and the structure is frozen at every temperature. Anharmonicity, the long free paths of sound waves, any electrons' heat and a film's interfaces are left out.", "known_error": "It usually reads low, and it failed its check on films. For about 55 bulk oxide glasses at room temperature, it gave a median 0.8 of the measured value, and 0.65 to 1.1 for eight in ten. About a quarter of those were measured as diffusivities, which we multiplied by our own heat capacities. For 19 oxide and nitride films the median was 0.8 too, but that range was 0.5 to 1.6, and it predicted the changes between one laboratory's films no better than assuming none. In–Zn and In–Ga–Zn oxides read 0.45 to 0.75, and no oxide of Hf or Zr could be checked. Other temperatures are nearly unchecked, and the cold values can be much lower still, as Si₃N₄'s was at 100 K.", "cautions": ["Some of these results are doubtful; see the notes after them."], "at_300_k_w_per_m_k": 0.826, "along_x_y_and_z_at_300_k_w_per_m_k": [0.879, 0.837, 0.761], "by_temperature_w_per_m_k": {"100 K": 0.446, "150 K": 0.595, "200 K": 0.701, "250 K": 0.774, "300 K": 0.826, "400 K": 0.888, "500 K": 0.922, "600 K": 0.942}, "notes_on_the_results": {"cautions": ["In this cell, the Bragg reflections are near or over our limit for a glass, so there may be some crystalline order."]}}, "dielectric_response": {"method": "Perturbation theory in r²SCAN+rVV10 by our DFT code, on a shifted 2×2×2 mesh, with the ions' part from the harmonic modes at Γ. One soft mode can dominate that part in a cell.", "known_error": "These weren't themselves checked against measurements. In 356 oxide cells both constants were a median 2% above those of a method in VASP, whose static constant erred by about 25% against measured oxides. That one was 1.6 to 1.8 times too high for five of nine films with much La or Zr, and only 0.4 to 0.6 of the four highest measured constants, those of Nb₂O₅, SrTa₂O₆, LaLuO₃ and a bismuth borate.", "electronic_dielectric_constant": 4.31, "static_dielectric_constant": 16.9, "mean_born_charges_e": {"O": -2.08, "Sn": 4.02, "Zn": 2.19}}, "run_times": ["r²SCAN+rVV10 relaxation, perturbation theory with a field and Allen–Feldman sums in our DFT code (101 atoms): 735 s on 16 vCPUs (AMD EPYC)."]}